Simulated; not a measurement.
{"formula": "MgFe2(PO4)2", "space_group": "C2/c", "property": "effective masses", "method": {"name": "r²SCAN+U without spin–orbit coupling or phonons, as the bare bands' conductivity masses, averaged over each edge's carriers at 300 K", "program": "The DFT code and BoltzTraP2 26.3.1"}, "notes": ["A carrier's mass is the harmonic mean over directions.", "The distance to the next band is the least at one k-point, among the states within 0.1 eV of the edge.", "A density-of-states mass is that of one band with both spins which would hold as many carriers.", "The moments are held in their order, which a real crystal may have lost at 300 K. Another order, even of nearly the same energy, can halve or double a heavy mass.", "Values are capped at 50 mₑ. A heavier mass is only rough, and the interpolation's noise can make it far too light.", "These masses can depend strongly on the U, and with the same U two codes differed by a quarter in one of our tests. Real carriers in such a crystal may hop as small polarons, which are left out.", "The remaining notes are on the crystal's structure and ground state.", "In our tests on oxides, the gap in r²SCAN with a U missed measured ones by 0.5 eV on average, and was about as often too wide as too narrow.", "r²SCAN+U can choose the wrong magnetic order, or give one to a crystal that really has none."], "caution": "Some of these results are doubtful; see the notes after them.", "values": {"electron_mass_mₑ": 8.2, "electron_masses_by_direction_mₑ": {"along b": 4.2, "at 2° from a": 11, "at 2° from the normal to the ab plane": 29}, "electron_density_of_states_mass_mₑ": 3.2, "effective_density_of_conduction_states_at_300_K_per_cm3": 1.4e+20, "conduction_bottom_at": "Γ", "distance_to_the_next_conduction_band_of_its_spin_eV": 0.0, "distance_to_the_conduction_bottom_of_the_other_spin_eV": 0.65, "hole_mass_mₑ": "over 50", "hole_masses_by_direction_mₑ": {"at 20° from the normal to the ab plane": "over 50", "at 20° from a": "over 50", "along b": "over 50"}, "hole_density_of_states_mass_mₑ": 18, "effective_density_of_valence_states_at_300_K_per_cm3": 1.9e+21, "valence_top_at": "Γ", "distance_to_the_next_valence_band_of_its_spin_eV": 0.0, "distance_to_the_valence_top_of_the_other_spin_eV": 0.2}, "structure": {"cell": {"a": 16.439, "b": 5.144, "c": 16.382, "beta": 120.41}, "sites": [["Mg", "8f", 0.1527, 0.2084, 0.1234], ["Fe", "4c", 0.25, 0.25, 0], ["Fe", "4e", 0, 0.0288, 0.25], ["Fe", "8f", 0.0941, 0.1949, 0.4652], ["P", "8f", 0.0236, 0.302, 0.6136], ["P", "8f", 0.2107, 0.2251, 0.3544], ["O", "8f", 0.032, 0.405, 0.0973], ["O", "8f", 0.0625, 0.242, 0.7172], ["O", "8f", 0.0821, 0.2218, 0.9495], ["O", "8f", 0.0816, 0.1427, 0.5805], ["O", "8f", 0.1149, 0.2171, 0.3527], ["O", "8f", 0.2006, 0.2532, 0.2592], ["O", "8f", 0.2336, 0.0436, 0.5787], ["O", "8f", 0.2328, 0.4752, 0.0946]], "relaxed_in": "r²SCAN+U (U = 2.5 eV on Fe)", "starting_structure": "a calculated one from the Materials Project"}, "ground_state": {"method": "r²SCAN+U", "program": "dft", "energy_above_hull_meV_per_atom": 42, "magnetic_order": "ferrimagnetic", "kind_of_order_is_decided_in_this_method": false}, "notes_on_the_results": {"notes": ["Holes, whose edge lies at Γ: 68 mₑ at 20° from the normal to the ab plane, 330 at 20° from a and 1100 along b, with a harmonic mean of 160. Their density-of-states mass, that of one band with both spins which would hold as many carriers as all their valleys do, is 17.8 mₑ. At the edge's own wavevector, the next band of its spin lies 0.04 eV lower. Among the states within 0.1 eV of the edge, that vertical distance falls to zero. The other spin's edge lies about 0.20 eV lower.", "The interpolation failed our checks on a uniform k-mesh of 108 points, so these masses are from one of 800, with any finer points near the band edges.", "The remaining notes are on the crystal's structure and ground state.", "The magnetic order is undecided, since the lowest states are too close to rank with confidence."], "on_the_method": {"known_error": "We have no test on magnets or on bands as narrow as its electrons' and holes', whose masses depend strongly on the functional and the U, and whose real carriers often hop as small polarons."}}, "run_times": {"this_property": ["r²SCAN+U single point with band energies, 23 runs (52 atoms, 80 k-points, spin-polarised): from 37 s (bands at 1 k-point) to 6.6 min (bands at 160 k-points) on 16 vCPUs, summing to 76 min.", "BoltzTraP2, band interpolation and Boltzmann transport, 3 runs (52 atoms, 12 bands): from 3 s (77 irreducible k-points) to 14 s (551 irreducible k-points) on 4 vCPUs (AMD EPYC), summing to 20 s.", "Together these used 20 vCPU-hours."]}}